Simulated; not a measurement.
{"formula": "LaTiNi2Ge2", "space_group": "P-3m1", "property": "relaxed structure and formation energy", "method": {"name": "r²SCAN", "program": "dft", "known_error": "On alloys and other crystals with few anions or none in our tests, it missed measured formation enthalpies by 0.05 eV per atom and volumes by 1.5% on average. Its competing phases and elements may have used any of our builds. Put on one zero, their energies agreed within 0.13 meV per atom in nine of ten, but about one magnetic run in fifty ended in another state."}, "notes": ["A learned potential took the relaxation's first steps, and DFT finished it. No distortion of lower symmetry was looked for, except any that an order of spins or orbitals brings, so the crystal may be unstable against one.", "The hull is built from a list of measured and predicted phases of these elements, in the same method. Most of those were relaxed by a learned potential and then loosely by DFT, which in a few left the potential's cell as it was.", "In our tests the cohesive energies of 22 transition metals missed by 0.4 eV per atom on average, and a compound carries its elements' errors in proportion.", "The states at the Fermi level are averaged over about 0.1 eV.", "Our list of phases has no other structure of this formula, so none was compared."], "structure": {"cell": {"a": 4.107, "c": 7.117}, "sites": [["La", "1a", 0, 0, 0], ["Ti", "1b", 0, 0, 0.5], ["Ni", "2d", "1/3", "2/3", 0.3489], ["Ge", "2d", "1/3", "2/3", 0.7062]], "relaxed_in": "r²SCAN", "before_relaxation": {"source": "a guess, made by putting other elements into another crystal's structure, and relaxing or resizing it with learned potentials", "space_group": "P-3m1", "cell": {"a": 4.111, "c": 7.073}, "sites": [["La", "1a", 0, 0, 0], ["Ti", "1b", 0, 0, 0.5], ["Ni", "2d", "1/3", "2/3", 0.3577], ["Ge", "2d", "1/3", "2/3", 0.7132]]}}, "values": {"formation_energy_eV_per_atom": -0.784, "energy_above_hull_meV_per_atom": 0, "cohesive_energy_eV_per_atom": 5.06, "band_gap_eV": 0.0, "states_at_fermi_level_per_eV_per_atom": 0.6, "unenhanced_sommerfeld_coefficient_mJ_per_K2_per_mol_of_atoms": 1.42, "density_g_per_cm3": 7.18, "volume_Å3_per_atom": 17.32, "magnetic_order": "none", "dimensions_of_bonding": 3, "is_polar": false, "nearest_neighbours_Å": {"Ni–Ge": 2.4, "Ti–Ni": 2.6, "La–Ge": 3.16}, "neighbours": {"La": "6 Ge at 3.16 Å, 6 Ni at 3.43 Å and 2 Ti at 3.56 Å", "Ti": "6 Ni at 2.60 Å, 6 Ge at 2.79 Å and 2 La at 3.56 Å", "Ni": "4 Ge (3 at 2.40 and 1 at 2.54 Å), 3 Ti at 2.60 Å, 3 Ni at 3.20 Å and 3 La at 3.43 Å", "Ge": "4 Ni (3 at 2.40 and 1 at 2.54 Å), 3 Ti at 2.79 Å and 3 La at 3.16 Å"}, "shortest_distances_of_other_pairs_Å": {"Ge–Ge": 3.77}, "lowest_mixture_of_other_formulas": [{"formula": "La3Ni2Ge4", "space_group": "C2/m", "share_of_atoms": 0.409, "formation_energy_eV_per_atom": -0.847, "structure_is_from": "Alexandria"}, {"formula": "TiNiGe", "space_group": "F-43m", "share_of_atoms": 0.386, "formation_energy_eV_per_atom": -0.749, "structure_is_by_analogy": true}, {"formula": "TiNi3", "space_group": "P6_3/mmc", "share_of_atoms": 0.151, "formation_energy_eV_per_atom": -0.465, "structure_is_from": "the Materials Project"}, {"formula": "La4Ge3", "space_group": "I-43d", "share_of_atoms": 0.053, "formation_energy_eV_per_atom": -0.974, "structure_is_by_analogy": true}], "energy_above_that_mixture_meV_per_atom": -26}, "notes_on_the_results": {"notes": ["The formation energy is relative to double hcp La, ω-Ti (lower in r²SCAN than its usual form), ferromagnetic fcc Ni and diamond Ge.", "The relaxed crystal is itself among the listed phases, one built by analogy with a form of LaScNi₂Ge₂.", "No lower state came from starting with parallel or opposed spins. The first, coarse run had moments, which died in the relaxation."]}, "run_times": {"relaxation_and_ground_state": ["The learned potential PET-OMat, first guess at the structure, which DFT may not use (6 atoms): 7 s on 4 vCPUs (AMD EPYC).", "r²SCAN single point, 10 runs: from 8 s (6 atoms, 375 k-points, light settings) to 23 s (12 atoms, 225 k-points, spin-polarised, light settings) on 4 vCPUs (AMD EPYC), summing to 1.9 min.", "r²SCAN single point, 2 runs (12 atoms, spin-polarised, light settings): 19 s (288 k-points) and 19 s (250 k-points) on 16 vCPUs (AMD EPYC).", "r²SCAN relaxation, 2 runs (6 atoms, 450 k-points, spin-polarised, 5 steps): 14 to 20 s each on 16 vCPUs (AMD EPYC).", "r²SCAN single point with band energies (6 atoms, 450 k-points, bands at 238 k-points): 22 s on 4 vCPUs (AMD EPYC).", "Together these used 29 vCPU-minutes."]}}